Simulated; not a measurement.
{"formula": "La2Rh3Si", "space_group": "R-3m", "property": "Bader charges", "method": {"name": "r²SCAN, with Bader's analysis of the density", "program": "our DFT code", "known_error": "In our tests on over 100 crystals, our DFT code's and VASP's mean charges of an element differed by 0.01 e in the median, and by about 0.3 e at most, in perchlorates, where our DFT code's match a calculation with all the electrons."}, "notes": ["A Bader charge is not an oxidation state: in a salt it's usually smaller, and in an alloy it also counts how the atoms share the space.", "Our own script averages the atoms' charges, and gives any maximum of the density on a bond between two like atoms of a non-metal or metalloid to those atoms.", "Electrons between the atoms, as in an electride, count as an atom's unless the density has a maximum there."], "structure": {"cell": {"a": 5.705, "c": 11.83}, "sites": [["La", "6c", 0, 0, 0.3678], ["Rh", "9d", 0.5, 0, 0.5], ["Si", "3a", 0, 0, 0]], "relaxed_in": "r²SCAN", "starting_structure": "a calculated one from the Alexandria database"}, "values": {"mean_charges_e": {"La": 1.31, "Rh": -0.86, "Si": -0.05}, "mean_basin_volumes_Å3": {"La": 19.4, "Rh": 19.0, "Si": 15.2}}, "ground_state": {"method": "r²SCAN", "program": "our DFT code", "energy_above_hull_meV_per_atom": 62, "magnetic_order": "none"}, "run_times": {"this_property": ["Our DFT code, r²SCAN single point with Bader charges (6 atoms, 10×10×10 k-mesh): 20 s on 4 vCPUs (AMD EPYC)."]}}